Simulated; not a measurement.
{"formula": "GeO2N", "space_group": "P2/m", "property": "electric field gradients and quadrupole couplings", "method": {"name": "r²SCAN+rVV10", "program": "dft", "known_error": "In our tests on 74 crystals, 83 quadrupole couplings of various elements lay typically 10% from the measured ones, and within 25% four times in five, though small ones can be far off."}, "notes": ["The gradients are for atoms at rest. Vzz is the tensor's principal value of largest size. A coupling is the size of eQVzz/h, for the isotope's tabulated quadrupole moment Q (Stone, IAEA, INDC(NDS)-0833, 2021). A site's number counts its element's sites in the structure's order.", "The remaining notes are on the crystal's structure and ground state.", "The gap in r²SCAN+rVV10 is typically 20 to 30% too narrow, by our tests."], "caution": "Some of these results are doubtful; see the notes after them.", "structure": {"cell": {"a": 3.751, "b": 3.029, "c": 9.161, "beta": 98.62}, "sites": [["Ge", "2m", 0.2032, 0, 0.3742], ["O", "2m", 0.2785, 0, 0.5777], ["O", "2n", 0.1691, 0.5, 0.2759], ["N", "2m", 0.4247, 0, 0.9441]], "relaxed_in": "r²SCAN+rVV10", "starting_structure": "a calculated one from the Alexandria database"}, "values": {"sites": {"Ge": {"Vzz_1e21_V_per_m2": -8.62, "asymmetry": 0.56, "isotope": "73Ge", "quadrupole_coupling_size_MHz": 40.9, "highest_NQR_line_MHz": 6.63}, "O1": {"Vzz_1e21_V_per_m2": -10.2, "asymmetry": 0.02, "isotope": "17O", "quadrupole_coupling_size_MHz": 6.32, "highest_NQR_line_MHz": 1.9}, "O2": {"Vzz_1e21_V_per_m2": -13.2, "asymmetry": 0.95, "isotope": "17O", "quadrupole_coupling_size_MHz": 8.19, "highest_NQR_line_MHz": 2.18}, "N": {"Vzz_1e21_V_per_m2": -11.4, "asymmetry": 0.03, "Vzz_axis": "towards a neighbouring N", "isotope": "14N", "quadrupole_coupling_size_MHz": 5.62, "highest_NQR_line_MHz": 4.26}}}, "ground_state": {"method": "r²SCAN+rVV10", "program": "dft", "energy_above_hull_meV_per_atom": 150, "magnetic_order": "none"}, "notes_on_the_results": {"notes": ["By Löwdin's projections, N's p orbital along the axis of Vzz holds 1.35 electrons, and the two across it 0.99 each on average. These counts move charge from anions to cations, so they compare only between sites with like neighbours, and to about 0.03 electron. In our tests such counts followed large changes of a gradient, but not always those of about 10%.", "Where the asymmetry is near 1, Vzz's sign and axis say little.", "The remaining notes are on the crystal's structure and ground state.", "The crystal's relaxation began in space group P-1 with 8 atoms in the primitive cell, and ended within 0.03 Å of the higher symmetry of space group P2/m."]}, "run_times": {"this_property": ["r²SCAN+rVV10 single point with electric field gradients (8 atoms, 360 k-points): 6 s on 16 vCPUs (AMD EPYC).", "r²SCAN+rVV10 single point (8 atoms, 360 k-points): 8 s on 16 vCPUs (AMD EPYC).", "Together these used 3.7 vCPU-minutes."]}}